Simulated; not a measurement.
{"formula": "Ba3SrSn4O12", "space_group": "Pmmm", "property": "lattice thermal conductivity", "of": {"temperature_K": 300}, "method": {"name": "harmonic phonons by finite displacements in r²SCAN", "program": "Our DFT code for the forces and phonopy 4.13 for the interpolation, with our own scripts for the force constants and sums", "known_error": "In our tests of r²SCAN, 11 of 136 crystals with a measured structure had an imaginary mode, and in 7 crystals whose lowest mode was at 20i to 73i cm⁻¹, VASP's lay within 9 cm⁻¹ of it."}, "notes": ["Wavevectors q are in the reciprocal axes of the conventional cell.", "The values leave out spin–orbit coupling.", "The remaining notes are on the crystal's structure and ground state.", "The gap of an oxide of Zn, Cd, In or tetravalent Sn in r²SCAN is often half the real one."], "caution": "Some of these results are doubtful; see the notes after them.", "values": {"conductivity_W_per_m_K": null}, "structure": {"cell": {"a": 4.112, "b": 5.82, "c": 11.631}, "sites": [["Ba", "1a", 0, 0, 0], ["Ba", "2r", 0, 0.5, 0.2518], ["Sr", "1c", 0, 0, 0.5], ["Sn", "1f", 0.5, 0.5, 0], ["Sn", "1h", 0.5, 0.5, 0.5], ["Sn", "2s", 0.5, 0, 0.2521], ["O", "1e", 0, 0.5, 0], ["O", "1g", 0, 0.5, 0.5], ["O", "2q", 0, 0, 0.2552], ["O", "4v", 0.5, 0.2458, 0.378], ["O", "4v", 0.5, 0.2498, 0.1258]], "relaxed_in": "r²SCAN", "starting_structure": "a calculated one from the Materials Project"}, "ground_state": {"method": "r²SCAN", "program": "our DFT code", "energy_above_hull_meV_per_atom": 10, "magnetic_order": "none"}, "notes_on_the_results": {"notes": ["No conductivity was calculated, since the Boltzmann equation needs every phonon to be real.", "There are imaginary modes at 4 of the 8 wavevectors that were calculated. The lowest calculated mode is 86i cm⁻¹ at q = (1/2, 0, 0). It has 99% of its kinetic energy on O. O moves furthest. So the crystal would distort at 0 K, unless zero-point motion prevents it. Heat can make such a structure stable, which harmonic phonons can't show."]}, "run_times": {"this_property": ["Our DFT code, r²SCAN single point (20 atoms, 96 k-points): 25 s on 4 vCPUs (AMD EPYC).", "Our DFT code, r²SCAN single point, 97 runs: from 11 s (20 atoms, 96 k-points) to 31 s (40 atoms, 48 k-points) on 16 vCPUs (AMD EPYC), summing to 36 min.", "Our DFT code, r²SCAN DFPT permittivity and Born charges with their ground state (20 atoms, 60 k-points, further k-points of its own for the field's response): 60 s on 16 vCPUs (AMD EPYC).", "phonopy, phonon spectrum and thermal properties from given force constants (20 atoms): 8 s on 4 vCPUs (Intel Xeon).", "phonopy, phonon density of states from given force constants (20 atoms): 2 s on 4 vCPUs (Intel Xeon).", "Together these used 9.8 vCPU-hours."]}}